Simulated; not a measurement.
{"step": "HF* → F* + H*", "face": "Rh(100)", "about": "Part of a network of reactions for the thermal atomic layer deposition of Rh on itself. The slab was cut from the crystal at rev-vdW-DF2's lattice (a = 3.811 Å), and is 7.6 Å thick, with its lowest 60% of atoms held. In rev-vdW-DF2 its surface energy is 14% above that of the lowest face that was tried, (111). In rev-vdW-DF2's tests of this slab with Cl, CO and an adatom, a finer k-mesh than the energies' moved an energy of adsorption by up to 0.01 eV (0.6%), a wider cell (where the site was the same) by 0.007 eV (0.4%), and more held layers by 0.02 eV (1.1%), where the percentages are of those energies' mean size.", "method": "Plane-wave PAW DFT in our DFT code. rev-vdW-DF2 made the structures and vibrations, from starts that learned potentials proposed, and r²SCAN+rVV10, optB88-vdW and RPBE are single points on those structures. optB88-vdW is close kin to rev-vdW-DF2, so their agreement shows little, and RPBE has no dispersion, so it binds large fragments too weakly. A star marks what is adsorbed. Each fragment is alone in its cell on a clean face, where a film that grows is crowded and rough. Energies are electronic, with no zero-point energy unless they say so. The slab is Rh80, with its lowest 48 atoms held, in a cell of 1.16 nm² by 22.5 Å, with a dipole correction. Its k-mesh is 2×2 shifted for structures and 3×3 for energies, which are extrapolated from a Gaussian smearing of 0.2 eV. Each energy had a search for lower electronic states. rev-vdW-DF2's also tested for a magnet, and the other methods have spin only where it found one. Wavenumbers are with the slab held still, so by the reduced mass the stretch of a bond to one of its atoms is too low, by up to about half where that atom is much the lighter. Reactants and products are each at their lowest found, and apart, from runs that aren't among those timed here. Free molecules and solids were relaxed in rev-vdW-DF2 too, in cells and meshes of their own, and each method has one cutoff for them and the slab. Atoms count as bonded within 1.22 times the sum of their covalent radii plus 0.1 Å, and hollows of different stacking aren't told apart.", "search": "The learned potential PET-MAD began 18 scans and 40 guesses with the bonds half made, and refined the lowest, which it also tried at 24 other places. Another learned potential climbed from 32 copies of the lowest tops. DFT tried 3 of the lowest paths, and a lower one may exist. Moves between sites and conformers are taken to be faster than the step. One calculator jumped between all these structures, which is the likely cause of any warning on its trajectory's energy.", "known_errors": ["Against 15 barriers of small molecules on Ru, Rh, Ir and NiAl, derived from measurements (three are those of functionals that match molecular beams, one of them RPBE), the mean absolute error was 0.41 eV (46% of the mean size) in rev-vdW-DF2, 0.50 (55%) in r²SCAN+rVV10, 0.35 (39%) in optB88-vdW and 0.16 (18%) in RPBE. On average rev-vdW-DF2 put the 7 from the gas 0.56 eV (77%) too low, the 5 splittings on the surface 0.29 eV (31%) too low and the 3 recombinations 0.28 eV (22%) too high. In rev-vdW-DF2, 29 differences between them of over 0.2 eV (0.87 on average) were 58% off, and 86% had the right sign. So rev-vdW-DF2 missed our pass mark (0.2 eV and 25%, with differences under 50% off and 85% right in sign). RPBE met it. Trends between faces are barely tested. No measured case had a halogen, a precursor or a large ligand, or was on Mo or a silicide.", "A random 162 steps were searched again on PET-MAD alone, about three times as hard and from another seed. In rev-vdW-DF2 its top was over 0.1 eV lower (about 14% of a typical barrier) in 24, and that much higher in 11. Only 10 of the lower ones were converged saddles that lead to the products, and those were at most 0.5 eV lower.", "As a test of the program alone, VASP made r²SCAN+rVV10 single points on the same structures for 1099 steps of smaller fragments without spin. Its barriers differed from our DFT code's by a mean 0.004 eV (0.6% of their mean size), and by at most 0.03."], "outcome": "The top is a saddle that was converged on DFT's forces, with a negative curvature along its mode. DFT relaxations from its two sides gave the structures before and after it. Those could stop at 0.05 eV/Å, so either may be a shelf and no true minimum.", "top_above_the_reactants_eV": {"rev-vdW-DF2": 0.38, "r²SCAN+rVV10": 0.31, "optB88-vdW": 0.41, "RPBE": 0.63, "range": "0.32 eV, 74% of their mean size (0.10 eV without RPBE)"}, "top_above_the_free_molecule_eV": {"rev-vdW-DF2": 0.18, "r²SCAN+rVV10": 0.01, "optB88-vdW": 0.18, "RPBE": 0.6, "range": "0.59 eV, 243% of their mean size (0.17 eV without RPBE)", "signs": "too near zero to tell"}, "reaction_energy_eV": {"rev-vdW-DF2": -0.45, "r²SCAN+rVV10": -0.67, "optB88-vdW": -0.47, "RPBE": -0.19, "range": "0.48 eV, 108% of their mean size (0.22 eV without RPBE)", "signs": "agree"}, "rates": {"about": "By transition-state theory, at kT/h over the highest in free energy of the top and the two sides, with no tunnelling, diffusion or count of equivalent paths. Where two fragments meet, a constant is per site, and is to be multiplied by both coverages. The adsorbate's atoms vibrate harmonically on a rigid slab, with imaginary modes and those under 50 cm⁻¹ raised to that, which understates the entropy of what is loosely bound.", "°C": [200, 300, 400], "forward": {"rev-vdW-DF2_zero_point_change_to_the_top_eV": -0.15, "rev-vdW-DF2_prefactor_over_the_top_at_300_°C_per_s": "2.5e+11", "log10_rate_constant_per_s": {"rev-vdW-DF2": [8.9, 9.3, 9.6], "r²SCAN+rVV10": [9.7, 10.0, 10.2], "optB88-vdW": [8.6, 9.1, 9.5], "RPBE": [6.3, 7.2, 7.8], "range": [3.4, 2.8, 2.4], "range_without_RPBE": [1.1, 0.9, 0.7]}}, "backward": {"rev-vdW-DF2_zero_point_change_to_the_top_eV": -0.09, "rev-vdW-DF2_prefactor_over_the_top_at_300_°C_per_s": "1.2e+13", "log10_rate_constant_per_s": {"rev-vdW-DF2": [5.1, 6.6, 7.6], "r²SCAN+rVV10": [3.6, 5.3, 6.5], "optB88-vdW": [4.6, 6.1, 7.2], "RPBE": [5.3, 6.7, 7.7], "range": [1.7, 1.4, 1.2], "range_without_RPBE": [1.5, 1.3, 1.1]}}, "from_the_gas": {"about": "Of an ideal gas that is trapped at every collision, and then either leaves or takes this step, on 15 sites a nm².", "collisions_per_site_and_s_at_10_Pa": [18000.0, 16000.0, 15000.0], "log10_chance_per_collision": {"rev-vdW-DF2": [-2.5, -2.3, -2.2], "r²SCAN+rVV10": [-0.8, -0.9, -1.0], "optB88-vdW": [-2.5, -2.4, -2.2], "RPBE": [-7.0, -6.0, -5.3], "range": [6.2, 5.1, 4.3], "range_without_RPBE": [1.7, 1.5, 1.2]}}}, "in_rev-vdW-DF2": {"apart": {"HF*": "no bond to the slab", "F*": "F to 2 Rh", "H*": "H to 2 Rh"}, "along_the_path": {"before": {"eV_against_the_top_on_the_structures_mesh": -0.37, "parting_F1–H2_Å": 0.95, "bonded": "no bond to the slab"}, "top": {"eV_against_the_top_on_the_structures_mesh": 0.0, "parting_F1–H2_Å": 1.27, "bonded": "F to 2 Rh; H to 1 Rh"}, "after": {"eV_against_the_top_on_the_structures_mesh": -0.83, "parting_F1–H2_Å": 2.95, "bonded": "F to 2 Rh; H to 2 Rh"}}, "at_the_top": {"bonds_to_the_slab_Å": {"F1–Rh(s)": [2.32, 2.38], "H2–Rh(s)": [1.92]}, "own_bonds_Å": {"F1–H2": 1.27}, "bader_charge_e": -0.36, "bader_charges_e": {"F1": -0.63, "H2": 0.27}, "work_function_eV": {"clean": 5.37, "with_it": 5.55}, "d_band_centre_of_the_bonded_atoms_when_clean_eV": -1.69, "largest_move_of_a_slab_atom_Å": 0.08, "wavenumbers_cm-1": "1038i 94 187 308 330 767", "structure_Å": "F1 0.00 0.00 1.79; H2 0.15 -1.09 1.15; Rh(s) -1.35 0.69 0.03; Rh(s) 1.45 0.68 0.03; Rh(s) 1.38 -2.05 0.02"}}, "notes": ["No barrier was sought between the gas and its adsorbed state."], "run_times": ["a search for a fragment's poses with the learned potential PET-MAD (82 atoms): 190 s on 16 vCPUs (Intel Xeon).", "a search for a step's saddles with the learned potential PET-MAD (82 atoms): 552 s on 16 vCPUs (Intel Xeon).", "rev-vdW-DF2 search for a saddle and its ends in our DFT code, with the learned potential PET-MAD choosing the steps, 2 runs (82 atoms): 916 to 1,796 s each on 16 vCPUs (Intel Xeon).", "rev-vdW-DF2 relaxation of a slab in our DFT code (80 atoms): 67 s on 16 vCPUs (Intel Xeon).", "rev-vdW-DF2 single point on a slab in our DFT code, with a search for lower electronic states, 3 runs (80 to 82 atoms): 26 to 531 s each on 16 vCPUs (AMD EPYC, Intel Xeon).", "r²SCAN+rVV10 single point on a slab in our DFT code, with a search for lower electronic states, 2 runs (80 to 82 atoms): 309 to 429 s each on 16 vCPUs (Intel Xeon).", "optB88-vdW single point on a slab in our DFT code, with a search for lower electronic states, 2 runs (80 to 82 atoms): 98 to 118 s each on 16 vCPUs (Intel Xeon).", "RPBE single point on a slab in our DFT code, with a search for lower electronic states, 2 runs (80 to 82 atoms): 41 to 42 s each on 16 vCPUs (AMD EPYC, Intel Xeon).", "searches for saddles and their ends with a learned potential, and not DFT (82 atoms): 8 s on one shared H100.", "rev-vdW-DF2 force constants of an adsorbate by finite differences in our DFT code (82 atoms): 211 s on 16 vCPUs (AMD EPYC)."]}